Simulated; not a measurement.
{"formula": "CsAgCeBr6", "space_group": "P-31c", "property": "Bader charges", "method": {"name": "r²SCAN+rVV10, with Bader's analysis of the density", "program": "our DFT code", "known_error": "In our tests on over 100 crystals, our DFT code's and VASP's mean charges of an element differed by 0.01 e in the median, and by about 0.3 e at most, in perchlorates, where our DFT code's match a calculation with all the electrons."}, "notes": ["A Bader charge is not an oxidation state: in a salt it's usually smaller, and in an alloy it also counts how the atoms share the space.", "Our own script averages the atoms' charges, and gives any maximum of the density on a bond between two like atoms of a non-metal or metalloid to those atoms.", "The remaining notes are on the crystal's structure and ground state.", "r²SCAN leaves the 4f electron of trivalent Ce at the Fermi level, which can make an insulator a metal. A partly filled 4f shell has several states in r²SCAN, and a calculation can end in one that is up to 0.1 eV per atom above the lowest.", "r²SCAN+rVV10 puts Cu's and Ag's filled d levels too high, so such a compound's gap is typically 1 to 2 eV too narrow, and can close."], "caution": "The crystal's structure or ground state is in some doubt; see the notes after the results.", "structure": {"cell": {"a": 7.044, "c": 16.837}, "sites": [["Cs", "2b", 0, 0, 0], ["Ag", "2c", "1/3", "2/3", 0.25], ["Ce", "2d", "2/3", "1/3", 0.25], ["Br", "12i", 0.0055, 0.3538, 0.6522]], "relaxed_in": "r²SCAN+rVV10", "starting_structure": "a calculated one from the Alexandria database"}, "values": {"mean_charges_e": {"Cs": 0.88, "Ag": 0.56, "Ce": 2.06, "Br": -0.58}, "mean_basin_volumes_Å3": {"Cs": 39.2, "Ag": 19.6, "Ce": 18.8, "Br": 39.7}}, "ground_state": {"method": "r²SCAN+rVV10", "program": "our DFT code", "energy_above_hull_meV_per_atom": 62, "magnetic_order": "none"}, "notes_on_the_results": {"notes": ["The basins leave out 13% of the cell, where the density is under 0.001 electrons per bohr³.", "The remaining notes are on the crystal's structure and ground state.", "Its Ce comes out tetravalent, with no moment, which is doubtful in a compound without N, O, F or Cl: in our tests Ce was trivalent in all 30 such compounds that had a gap and a measured structure, though most of their formulas ask for that. So the real crystal, if it exists, may have moments on Ce, and then a narrower gap or none, whatever the method's usual error."]}, "run_times": {"this_property": ["Our DFT code, r²SCAN+rVV10 single point with Bader charges (18 atoms, 75 k-points): 77 s on 16 vCPUs (Intel Xeon)."]}}